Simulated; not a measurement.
{"material": "amorphous Al₀.₇Be₀.₃O₁.₁₆N₀.₁₃ on GaN", "family": "amorphous insulators on GaN and silicon carbide", "design": {"channel": "GaN", "host": "Al", "guest": "Be", "share": 0.3, "nitrogen": 0.1}, "what": "one periodic stack of amorphous Al₀.₇Be₀.₃O₁.₁₆N₀.₁₃ and GaN(0001), with two interfaces", "formula": "Al42Be18Ga120H18N128O78", "method": "Quenched from the melt with the learned potential PET-MAD, and partly relaxed in r²SCAN with the channel's inner planes held. The barriers use this stack's line-up, HSE06 edges for the channel, and dielectric-dependent PBE0 edges for the vibrating glass. The channel is two mirrored halves, whose backs are capped with hydrogen and face each other across a gap.", "check_against_measurements": {"summary": "Barriers for holes were compared with 18 photoemission values from three groups, mostly of simple oxides on GaN. A change of insulator within one group's values was 0.63 eV off, against 1.03 eV for predicting no change, but among the metal oxides alone it was hardly better than predicting no change. Barriers for electrons failed the same check (1.6 eV off, no better than no change), and oxynitrides, the interface's own dipole and the other properties are unchecked.", "properties": {"barrier for holes": {"bar": "missed, with an error in a change of 0.63 eV, where 0.5 was allowed and predicting no change gives 1.03", "least_change_taken_as_resolved": "0.65 eV"}}, "failed": {"barrier for electrons": "an error in a change of 1.63 eV, against a bar of 0.50 and 1.60 for predicting no change"}}, "known_limit": "Against 12 measured cases on GaN and SiC, ten of this method's conduction edges were within about 0.8 eV, as often high as low. MgO's was about 3 eV too low, and that of an oxide of Al and Ti 1.5 eV too high. So a change in the barrier for electrons between insulators was no better than predicting none.", "caveats": ["By our own rule, a cell is partly crystallised if its cations' strongest Bragg peak is over half a perfect crystal's. Glassy ones have 0.15 to 0.4 of it, and some lie between.", "The hybrid's gaps of these glasses can miss those of real films by about 2 eV either way. Silica's is 9.9 eV against a measured 8.9 (Afanas'ev and Stesmans, 2000), and MgO's barriers on GaN are 2.3 eV for holes and 0.1 for electrons, against a measured 1.2 and 2.8 (Supardan and colleagues, 2019)."], "against_photoemission": "This very pair wasn't compared. In the check's Al₂O₃ on GaN, the insulator's conduction edge over the channel's valence edge is 0.13 eV above the median of 3 series of measurements (whose values span 0.8 eV), and the barrier for holes is within 0.1 eV of the median of 2 series of measurements (whose values span 0.8 eV). Nitrogen moves the valence edge, and this design may miss by another amount.", "quench_ps": 13.8, "partly_crystallised": false, "strongest_bragg_peak_of_the_cations": 0.213, "barriers_ev": {"electrons": 2.188, "holes": 1.115}, "r2scan_gap_at_one_k_point_ev": 0.891, "largest_force_left_ev_angstrom": 0.17, "structure_from_learned_potential": {"lattice_angstrom": [[9.567, 5.524, 0.0], [-9.567, 5.524, 0.0], [0.0, 0.0, 45.447]], "sites_fractional": [["Ga", 0.0054, 0.5012, 0.6178], ["Ga", 0.1672, 0.8333, 0.6171], ["Ga", 0.9984, 0.997, 0.616], ["Ga", 0.1728, 0.3343, 0.6148], ["Ga", 0.34, 0.6707, 0.6194], ["Ga", 0.335, 0.1641, 0.6164], ["Ga", 0.5041, 0.5014, 0.6163], ["Ga", 0.6686, 0.8284, 0.6172], ["Ga", 0.4992, 0.998, 0.6184], ["Ga", 0.6667, 0.3289, 0.6147], ["Ga", 0.8338, 0.658, 0.618], ["Ga", 0.8282, 0.1605, 0.6163], ["N", 0.1704, 0.6689, 0.6035], ["N", 0.3348, 0.9983, 0.6034], ["N", 0.167, 0.1628, 0.6032], ["N", 0.3391, 0.5046, 0.6022], ["N", 0.5055, 0.836, 0.6041], ["N", 0.5002, 0.3321, 0.6028], ["N", 0.6706, 0.6642, 0.6028], ["N", 0.8329, 0.9972, 0.6026], ["N", 0.6631, 0.1604, 0.6023], ["N", 0.8364, 0.4958, 0.6026], ["N", 0.9983, 0.8292, 0.6032], ["N", 0.9995, 0.3289, 0.6042], ["Ga", 0.1675, 0.667, 0.5606], ["Ga", 0.3338, 0.9995, 0.5602], ["Ga", 0.1666, 0.166, 0.5599], ["Ga", 0.3348, 0.5018, 0.5599], ["Ga", 0.5004, 0.8335, 0.5608], ["Ga", 0.4999, 0.3336, 0.5598], ["Ga", 0.6674, 0.6665, 0.5601], ["Ga", 0.833, 0.9993, 0.5599], ["Ga", 0.6657, 0.1651, 0.5597], ["Ga", 0.8344, 0.5002, 0.56], ["Ga", 0.9996, 0.8322, 0.5603], ["Ga", 0.9996, 0.333, 0.5604], ["N", 0.0, 0.5, 0.5461], ["N", 0.1667, 0.8333, 0.5461], ["N", 0.0, 0.0, 0.5461], ["N", 0.1667, 0.3333, 0.5461], ["N", 0.3333, 0.6667, 0.5461], ["N", 0.3333, 0.1667, 0.5461], ["N", 0.5, 0.5, 0.5461], ["N", 0.6667, 0.8333, 0.5461], ["N", 0.5, 0.0, 0.5461], ["N", 0.6667, 0.3333, 0.5461], ["N", 0.8333, 0.6667, 0.5461], ["N", 0.8333, 0.1667, 0.5461], ["Ga", 0.0, 0.5, 0.5031], ["Ga", 0.1667, 0.8333, 0.5031], ["Ga", 0.0, 0.0, 0.5031], ["Ga", 0.1667, 0.3333, 0.5031], ["Ga", 0.3333, 0.6667, 0.5031], ["Ga", 0.3333, 0.1667, 0.5031], ["Ga", 0.5, 0.5, 0.5031], ["Ga", 0.6667, 0.8333, 0.5031], ["Ga", 0.5, 0.0, 0.5031], ["Ga", 0.6667, 0.3333, 0.5031], ["Ga", 0.8333, 0.6667, 0.5031], ["Ga", 0.8333, 0.1667, 0.5031], ["N", 0.1667, 0.6667, 0.489], ["N", 0.3333, 1.0, 0.489], ["N", 0.1667, 0.1667, 0.489], ["N", 0.3333, 0.5, 0.489], ["N", 0.5, 0.8333, 0.489], ["N", 0.5, 0.3333, 0.489], ["N", 0.6667, 0.6667, 0.489], ["N", 0.8333, 1.0, 0.489], ["N", 0.6667, 0.1667, 0.489], ["N", 0.8333, 0.5, 0.489], ["N", 0.0, 0.8333, 0.489], ["N", 1.0, 0.3333, 0.489], ["Ga", 0.1667, 0.6667, 0.4459], ["Ga", 0.3333, 1.0, 0.4459], ["Ga", 0.1667, 0.1667, 0.4459], ["Ga", 0.3333, 0.5, 0.4459], ["Ga", 0.5, 0.8333, 0.4459], ["Ga", 0.5, 0.3333, 0.4459], ["Ga", 0.6667, 0.6667, 0.4459], ["Ga", 0.8333, 1.0, 0.4459], ["Ga", 0.6667, 0.1667, 0.4459], ["Ga", 0.8333, 0.5, 0.4459], ["Ga", 0.0, 0.8333, 0.4459], ["Ga", 1.0, 0.3333, 0.4459], ["N", 0.0, 0.5, 0.4318], ["N", 0.1667, 0.8333, 0.4318], ["N", 0.0, 0.0, 0.4318], ["N", 0.1667, 0.3333, 0.4318], ["N", 0.3333, 0.6667, 0.4318], ["N", 0.3333, 0.1667, 0.4318], ["N", 0.5, 0.5, 0.4318], ["N", 0.6667, 0.8333, 0.4318], ["N", 0.5, 0.0, 0.4318], ["N", 0.6667, 0.3333, 0.4318], ["N", 0.8333, 0.6667, 0.4318], ["N", 0.8333, 0.1667, 0.4318], ["Ga", 0.0, 0.5, 0.3888], ["Ga", 0.1667, 0.8333, 0.3888], ["Ga", 0.0, 0.0, 0.3888], ["Ga", 0.1667, 0.3333, 0.3888], ["Ga", 0.3333, 0.6667, 0.3888], ["Ga", 0.3333, 0.1667, 0.3888], ["Ga", 0.5, 0.5, 0.3888], ["Ga", 0.6667, 0.8333, 0.3888], ["Ga", 0.5, 0.0, 0.3888], ["Ga", 0.6667, 0.3333, 0.3888], ["Ga", 0.8333, 0.6667, 0.3888], ["Ga", 0.8333, 0.1667, 0.3888], ["N", 0.1667, 0.6667, 0.3747], ["N", 0.3333, 1.0, 0.3747], ["N", 0.1667, 0.1667, 0.3747], ["N", 0.3333, 0.5, 0.3747], ["N", 0.5, 0.8333, 0.3747], ["N", 0.5, 0.3333, 0.3747], ["N", 0.6667, 0.6667, 0.3747], ["N", 0.8333, 1.0, 0.3747], ["N", 0.6667, 0.1667, 0.3747], ["N", 0.8333, 0.5, 0.3747], ["N", 0.0, 0.8333, 0.3747], ["N", 1.0, 0.3333, 0.3747], ["H", 0.3333, 1.0, 0.3523], ["H", 0.1667, 0.1667, 0.3523], ["H", 0.3333, 0.5, 0.3523], ["H", 0.5, 0.8333, 0.3523], ["H", 0.6667, 0.6667, 0.3523], ["H", 0.6667, 0.1667, 0.3523], ["H", 0.8333, 0.5, 0.3523], ["H", 0.0, 0.8333, 0.3523], ["H", 1.0, 0.3333, 0.3523], ["Ga", 0.0023, 0.4972, 0.0002], ["Ga", 0.1702, 0.8421, 0.9984], ["Ga", 0.9938, 0.0017, 0.9982], ["Ga", 0.1742, 0.3411, 0.9995], ["Ga", 0.3346, 0.6711, 0.0015], ["Ga", 0.3371, 0.1693, 0.0011], ["Ga", 0.5066, 0.5027, 0.9997], ["Ga", 0.6686, 0.8365, 0.001], ["Ga", 0.5011, 0.9986, 0.0024], ["Ga", 0.6712, 0.3385, 0.9987], ["Ga", 0.8419, 0.6695, 0.9991], ["Ga", 0.8368, 0.17, 0.0038], ["N", 0.1645, 0.6707, 0.0127], ["N", 0.334, 0.0016, 0.0151], ["N", 0.1661, 0.1682, 0.0118], ["N", 0.3401, 0.5044, 0.014], ["N", 0.5017, 0.8328, 0.016], ["N", 0.5048, 0.336, 0.0144], ["N", 0.6745, 0.6701, 0.0128], ["N", 0.8337, 0.0009, 0.0157], ["N", 0.6674, 0.1711, 0.0137], ["N", 0.8368, 0.5015, 0.0136], ["N", 0.0028, 0.839, 0.0131], ["N", 0.0075, 0.3372, 0.0155], ["Ga", 0.1661, 0.6677, 0.0567], ["Ga", 0.3327, 0.9997, 0.0575], ["Ga", 0.166, 0.1666, 0.0563], ["Ga", 0.3344, 0.5003, 0.0571], ["Ga", 0.5004, 0.8331, 0.058], ["Ga", 0.5011, 0.3338, 0.0571], ["Ga", 0.6679, 0.6671, 0.0566], ["Ga", 0.8337, 0.9994, 0.0579], ["Ga", 0.6663, 0.1677, 0.0573], ["Ga", 0.8335, 0.5001, 0.0569], ["Ga", 0.0006, 0.8343, 0.0565], ["Ga", 0.0018, 0.3345, 0.0578], ["N", 0.0, 0.5, 0.0712], ["N", 0.1667, 0.8333, 0.0712], ["N", 0.0, 0.0, 0.0712], ["N", 0.1667, 0.3333, 0.0712], ["N", 0.3333, 0.6667, 0.0712], ["N", 0.3333, 0.1667, 0.0712], ["N", 0.5, 0.5, 0.0712], ["N", 0.6667, 0.8333, 0.0712], ["N", 0.5, 0.0, 0.0712], ["N", 0.6667, 0.3333, 0.0712], ["N", 0.8333, 0.6667, 0.0712], ["N", 0.8333, 0.1667, 0.0712], ["Ga", 0.0, 0.5, 0.1143], ["Ga", 0.1667, 0.8333, 0.1143], ["Ga", 0.0, 0.0, 0.1143], ["Ga", 0.1667, 0.3333, 0.1143], ["Ga", 0.3333, 0.6667, 0.1143], ["Ga", 0.3333, 0.1667, 0.1143], ["Ga", 0.5, 0.5, 0.1143], ["Ga", 0.6667, 0.8333, 0.1143], ["Ga", 0.5, 0.0, 0.1143], ["Ga", 0.6667, 0.3333, 0.1143], ["Ga", 0.8333, 0.6667, 0.1143], ["Ga", 0.8333, 0.1667, 0.1143], ["N", 0.1667, 0.6667, 0.1284], ["N", 0.3333, 1.0, 0.1284], ["N", 0.1667, 0.1667, 0.1284], ["N", 0.3333, 0.5, 0.1284], ["N", 0.5, 0.8333, 0.1284], ["N", 0.5, 0.3333, 0.1284], ["N", 0.6667, 0.6667, 0.1284], ["N", 0.8333, 1.0, 0.1284], ["N", 0.6667, 0.1667, 0.1284], ["N", 0.8333, 0.5, 0.1284], ["N", 0.0, 0.8333, 0.1284], ["N", 1.0, 0.3333, 0.1284], ["Ga", 0.1667, 0.6667, 0.1714], ["Ga", 0.3333, 1.0, 0.1714], ["Ga", 0.1667, 0.1667, 0.1714], ["Ga", 0.3333, 0.5, 0.1714], ["Ga", 0.5, 0.8333, 0.1714], ["Ga", 0.5, 0.3333, 0.1714], ["Ga", 0.6667, 0.6667, 0.1714], ["Ga", 0.8333, 1.0, 0.1714], ["Ga", 0.6667, 0.1667, 0.1714], ["Ga", 0.8333, 0.5, 0.1714], ["Ga", 0.0, 0.8333, 0.1714], ["Ga", 1.0, 0.3333, 0.1714], ["N", 0.0, 0.5, 0.1855], ["N", 0.1667, 0.8333, 0.1855], ["N", 0.0, 0.0, 0.1855], ["N", 0.1667, 0.3333, 0.1855], ["N", 0.3333, 0.6667, 0.1855], ["N", 0.3333, 0.1667, 0.1855], ["N", 0.5, 0.5, 0.1855], ["N", 0.6667, 0.8333, 0.1855], ["N", 0.5, 0.0, 0.1855], ["N", 0.6667, 0.3333, 0.1855], ["N", 0.8333, 0.6667, 0.1855], ["N", 0.8333, 0.1667, 0.1855], ["Ga", 0.0, 0.5, 0.2286], ["Ga", 0.1667, 0.8333, 0.2286], ["Ga", 0.0, 0.0, 0.2286], ["Ga", 0.1667, 0.3333, 0.2286], ["Ga", 0.3333, 0.6667, 0.2286], ["Ga", 0.3333, 0.1667, 0.2286], ["Ga", 0.5, 0.5, 0.2286], ["Ga", 0.6667, 0.8333, 0.2286], ["Ga", 0.5, 0.0, 0.2286], ["Ga", 0.6667, 0.3333, 0.2286], ["Ga", 0.8333, 0.6667, 0.2286], ["Ga", 0.8333, 0.1667, 0.2286], ["N", 0.1667, 0.6667, 0.2427], ["N", 0.3333, 1.0, 0.2427], ["N", 0.1667, 0.1667, 0.2427], ["N", 0.3333, 0.5, 0.2427], ["N", 0.5, 0.8333, 0.2427], ["N", 0.5, 0.3333, 0.2427], ["N", 0.6667, 0.6667, 0.2427], ["N", 0.8333, 1.0, 0.2427], ["N", 0.6667, 0.1667, 0.2427], ["N", 0.8333, 0.5, 0.2427], ["N", 0.0, 0.8333, 0.2427], ["N", 1.0, 0.3333, 0.2427], ["H", 0.3333, 1.0, 0.2651], ["H", 0.1667, 0.1667, 0.2651], ["H", 0.3333, 0.5, 0.2651], ["H", 0.5, 0.8333, 0.2651], ["H", 0.6667, 0.6667, 0.2651], ["H", 0.6667, 0.1667, 0.2651], ["H", 0.8333, 0.5, 0.2651], ["H", 0.0, 0.8333, 0.2651], ["H", 1.0, 0.3333, 0.2651], ["O", 0.7374, 0.7933, 0.7513], ["O", 0.3337, 0.3666, 0.8447], ["N", 0.4939, 0.8862, 0.8097], ["Al", 0.4854, 0.6894, 0.8782], ["Al", 0.3085, 0.0113, 0.6793], ["O", 0.1762, 0.3779, 0.9588], ["Be", 0.7548, 0.4893, 0.8493], ["O", 0.7813, 0.075, 0.825], ["O", 0.9537, 0.0316, 0.7687], ["Al", 0.6243, 0.2909, 0.7302], ["O", 0.3026, 0.8633, 0.7022], ["O", 0.7749, 0.1, 0.6562], ["O", 0.199, 0.4572, 0.7705], ["O", 0.6041, 0.1354, 0.7127], ["O", 0.197, 0.8066, 0.813], ["O", 0.8308, 0.017, 0.7096], ["O", 0.9762, 0.2906, 0.8652], ["Al", 0.1897, 0.5103, 0.6716], ["Al", 0.5585, 0.5745, 0.926], ["Be", 0.1223, 0.9246, 0.7243], ["Al", 0.4694, 0.3756, 0.8722], ["Al", 0.2656, 0.4179, 0.7367], ["O", 0.6453, 0.9816, 0.9191], ["O", 0.1494, 0.7591, 0.8742], ["O", 0.1237, 0.983, 0.8439], ["O", 0.8691, 0.6486, 0.7537], ["Al", 0.8175, 0.9778, 0.6731], ["O", 0.7229, 0.6872, 0.9121], ["Be", 0.2876, 0.7977, 0.8876], ["Al", 0.5127, 0.3092, 0.9404], ["Al", 0.4087, 0.1126, 0.777], ["Al", 0.9996, 0.8506, 0.9425], ["O", 0.5283, 0.8525, 0.7154], ["Be", 0.8761, 0.5116, 0.755], ["N", 0.4414, 0.5752, 0.7469], ["Al", 0.133, 0.1471, 0.7809], ["Al", 0.4689, 0.5087, 0.8265], ["Be", 0.3348, 0.6026, 0.7714], ["Be", 0.3282, 0.2172, 0.7287], ["Be", 0.5643, 0.4748, 0.7009], ["Be", 0.3326, 0.8133, 0.7972], ["O", 0.6772, 0.4303, 0.7042], ["Be", 0.1369, 0.9276, 0.8145], ["Al", 0.5443, 0.0454, 0.9039], ["Be", 0.9418, 0.4766, 0.8166], ["Al", 0.9838, 0.8257, 0.6698], ["O", 0.0086, 0.851, 0.9044], ["Al", 0.8192, 0.4648, 0.6754], ["O", 0.4788, 0.0012, 0.6612], ["O", 0.791, 0.4583, 0.8194], ["O", 0.334, 0.6811, 0.9612], ["O", 0.899, 0.6722, 0.9582], ["Al", 0.3559, 0.0102, 0.9438], ["O", 0.1243, 0.459, 0.9114], ["O", 0.3048, 0.7269, 0.7679], ["Al", 0.0243, 0.4591, 0.8804], ["Al", 0.744, 0.716, 0.8738], ["O", 0.7314, 0.375, 0.7608], ["O", 0.1448, 0.8422, 0.7494], ["O", 0.1735, 0.8957, 0.9574], ["Al", 0.9886, 0.3727, 0.7156], ["Be", 0.0172, 0.9682, 0.8691], ["O", 0.9747, 0.839, 0.7084], ["O", 0.0008, 0.5662, 0.7868], ["O", 0.345, 0.1777, 0.6578], ["O", 0.9457, 0.3403, 0.8046], ["O", 0.8611, 0.1717, 0.9645], ["O", 0.4482, 0.6197, 0.8012], ["O", 0.9422, 0.9627, 0.9575], ["Al", 0.9556, 0.2224, 0.8281], ["Al", 0.3537, 0.34, 0.6695], ["O", 0.4613, 0.2377, 0.7479], ["O", 0.0408, 0.5449, 0.8457], ["O", 0.5494, 0.4615, 0.7963], ["O", 0.5235, 0.4971, 0.6584], ["O", 0.4652, 0.9599, 0.9633], ["Al", 0.5173, 0.1879, 0.8461], ["O", 0.4995, 0.1569, 0.9207], ["O", 0.2262, 0.2457, 0.7494], ["O", 0.9634, 0.9703, 0.6569], ["Al", 0.2966, 0.8357, 0.7408], ["N", 0.5531, 0.1794, 0.8056], ["O", 0.6911, 0.3133, 0.6542], ["O", 0.3719, 0.8928, 0.9133], ["N", 0.8336, 0.6461, 0.6606], ["O", 0.0956, 0.1923, 0.8163], ["Be", 0.0028, 0.1943, 0.8872], ["O", 0.1582, 0.8832, 0.6571], ["Al", 0.4219, 0.8307, 0.6826], ["O", 0.842, 0.6363, 0.8625], ["O", 0.538, 0.0571, 0.865], ["Be", 0.5021, 0.5457, 0.776], ["Al", 0.8552, 0.0824, 0.7452], ["Al", 0.0273, 0.4238, 0.7708], ["Al", 0.6923, 0.1787, 0.6776], ["Al", 0.0034, 0.3141, 0.9427], ["O", 0.3622, 0.7448, 0.8661], ["O", 0.5189, 0.4816, 0.9601], ["O", 0.0888, 0.1336, 0.8767], ["O", 0.219, 0.3647, 0.6543], ["O", 0.4022, 0.3597, 0.7063], ["O", 0.2397, 0.0693, 0.791], ["O", 0.6903, 0.3767, 0.9559], ["O", 0.989, 0.5028, 0.7371], ["Al", 0.2089, 0.1728, 0.847], ["Al", 0.8047, 0.02, 0.9411], ["O", 0.6906, 0.0434, 0.7615], ["N", 0.1677, 0.4348, 0.7067], ["O", 0.8565, 0.8908, 0.861], ["Be", 0.5564, 0.7809, 0.8058], ["N", 0.5573, 0.5844, 0.8611], ["Be", 0.1414, 0.7063, 0.8419], ["Al", 0.5002, 0.8971, 0.8487], ["Be", 0.6767, 0.6592, 0.6681], ["O", 0.9809, 0.8352, 0.7973], ["O", 0.0231, 0.5076, 0.6583], ["O", 0.372, 0.1711, 0.9614], ["O", 0.6199, 0.3619, 0.8602], ["O", 0.8421, 0.3279, 0.6939], ["Al", 0.5755, 0.7296, 0.7292], ["Al", 0.9801, 0.6971, 0.8874], ["Al", 0.4969, 0.8279, 0.9419], ["O", 0.9716, 0.4519, 0.9595], ["O", 0.6191, 0.8529, 0.8625], ["Al", 0.8449, 0.8625, 0.7849], ["O", 0.6568, 0.6516, 0.7045], ["O", 0.9354, 0.1683, 0.9172], ["O", 0.6866, 0.8084, 0.6583], ["O", 0.371, 0.1848, 0.8614], ["Al", 0.6525, 0.3716, 0.795], ["O", 0.4342, 0.9904, 0.7559], ["Al", 0.8177, 0.7247, 0.7274], ["Al", 0.0288, 0.7313, 0.7771], ["Be", 0.7561, 0.9201, 0.841], ["O", 0.6592, 0.8608, 0.9613], ["Al", 0.6437, 0.0615, 0.7989], ["O", 0.712, 0.8257, 0.8099], ["Al", 0.8624, 0.5064, 0.9426], ["Be", 0.5704, 0.0108, 0.7369], ["N", 0.3406, 0.6762, 0.6601], ["O", 0.4872, 0.3985, 0.9103], ["Al", 0.2732, 0.538, 0.9359], ["N", 0.4459, 0.6504, 0.9172], ["O", 0.9511, 0.2631, 0.7468], ["O", 0.927, 0.5287, 0.905], ["O", 0.2441, 0.0625, 0.7109]]}, "structure_after_r2scan": {"lattice_angstrom": [[9.567, 5.524, 0.0], [-9.567, 5.524, 0.0], [0.0, 0.0, 45.447]], "sites_fractional": [["Ga", 0.0085, 0.4981, 0.6184], ["Ga", 0.1649, 0.8324, 0.6175], ["Ga", 0.9969, 0.9961, 0.6166], ["Ga", 0.1725, 0.3343, 0.6156], ["Ga", 0.3402, 0.673, 0.6199], ["Ga", 0.3347, 0.1625, 0.6168], ["Ga", 0.5008, 0.5021, 0.616], ["Ga", 0.6675, 0.8284, 0.617], ["Ga", 0.5039, 0.9979, 0.6187], ["Ga", 0.664, 0.3282, 0.6153], ["Ga", 0.8296, 0.6546, 0.6186], ["Ga", 0.8319, 0.163, 0.6168], ["N", 0.1703, 0.6703, 0.6036], ["N", 0.3359, 0.997, 0.6043], ["N", 0.1666, 0.1614, 0.6036], ["N", 0.3366, 0.5051, 0.6021], ["N", 0.5056, 0.8358, 0.6034], ["N", 0.4979, 0.3315, 0.6027], ["N", 0.6696, 0.6639, 0.6027], ["N", 0.8327, 0.9976, 0.6028], ["N", 0.6659, 0.1627, 0.6028], ["N", 0.8366, 0.4938, 0.6037], ["N", 0.9958, 0.8275, 0.6037], ["N", 0.0007, 0.3266, 0.6032], ["Ga", 0.1676, 0.6673, 0.5609], ["Ga", 0.3339, 0.9991, 0.5606], ["Ga", 0.1665, 0.166, 0.5603], ["Ga", 0.3342, 0.5019, 0.56], ["Ga", 0.5002, 0.8333, 0.5607], ["Ga", 0.4995, 0.3335, 0.5599], ["Ga", 0.6674, 0.6665, 0.5601], ["Ga", 0.8329, 0.9997, 0.5601], ["Ga", 0.6663, 0.1654, 0.5601], ["Ga", 0.8347, 0.4999, 0.5606], ["Ga", 0.9991, 0.832, 0.5606], ["Ga", 0.9998, 0.3326, 0.5604], ["N", 0.0, 0.5, 0.5461], ["N", 0.1667, 0.8333, 0.5461], ["N", 0.0, 0.0, 0.5461], ["N", 0.1667, 0.3333, 0.5461], ["N", 0.3333, 0.6667, 0.5461], ["N", 0.3333, 0.1667, 0.5461], ["N", 0.5, 0.5, 0.5461], ["N", 0.6667, 0.8333, 0.5461], ["N", 0.5, 0.0, 0.5461], ["N", 0.6667, 0.3333, 0.5461], ["N", 0.8333, 0.6667, 0.5461], ["N", 0.8333, 0.1667, 0.5461], ["Ga", 0.0, 0.5, 0.5031], ["Ga", 0.1667, 0.8333, 0.5031], ["Ga", 0.0, 0.0, 0.5031], ["Ga", 0.1667, 0.3333, 0.5031], ["Ga", 0.3333, 0.6667, 0.5031], ["Ga", 0.3333, 0.1667, 0.5031], ["Ga", 0.5, 0.5, 0.5031], ["Ga", 0.6667, 0.8333, 0.5031], ["Ga", 0.5, 0.0, 0.5031], ["Ga", 0.6667, 0.3333, 0.5031], ["Ga", 0.8333, 0.6667, 0.5031], ["Ga", 0.8333, 0.1667, 0.5031], ["N", 0.1667, 0.6667, 0.489], ["N", 0.3333, 1.0, 0.489], ["N", 0.1667, 0.1667, 0.489], ["N", 0.3333, 0.5, 0.489], ["N", 0.5, 0.8333, 0.489], ["N", 0.5, 0.3333, 0.489], ["N", 0.6667, 0.6667, 0.489], ["N", 0.8333, 1.0, 0.489], ["N", 0.6667, 0.1667, 0.489], ["N", 0.8333, 0.5, 0.489], ["N", 0.0, 0.8333, 0.489], ["N", 1.0, 0.3333, 0.489], ["Ga", 0.1667, 0.6667, 0.4459], ["Ga", 0.3333, 1.0, 0.4459], ["Ga", 0.1667, 0.1667, 0.4459], ["Ga", 0.3333, 0.5, 0.4459], ["Ga", 0.5, 0.8333, 0.4459], ["Ga", 0.5, 0.3333, 0.4459], ["Ga", 0.6667, 0.6667, 0.4459], ["Ga", 0.8333, 1.0, 0.4459], ["Ga", 0.6667, 0.1667, 0.4459], ["Ga", 0.8333, 0.5, 0.4459], ["Ga", 0.0, 0.8333, 0.4459], ["Ga", 1.0, 0.3333, 0.4459], ["N", 0.0, 0.5, 0.4318], ["N", 0.1667, 0.8333, 0.4318], ["N", 0.0, 0.0, 0.4318], ["N", 0.1667, 0.3333, 0.4318], ["N", 0.3333, 0.6667, 0.4318], ["N", 0.3333, 0.1667, 0.4318], ["N", 0.5, 0.5, 0.4318], ["N", 0.6667, 0.8333, 0.4318], ["N", 0.5, 0.0, 0.4318], ["N", 0.6667, 0.3333, 0.4318], ["N", 0.8333, 0.6667, 0.4318], ["N", 0.8333, 0.1667, 0.4318], ["Ga", 0.0, 0.5, 0.3888], ["Ga", 0.1667, 0.8333, 0.3888], ["Ga", 0.0, 0.0, 0.3888], ["Ga", 0.1667, 0.3333, 0.3888], ["Ga", 0.3333, 0.6667, 0.3888], ["Ga", 0.3333, 0.1667, 0.3888], ["Ga", 0.5, 0.5, 0.3888], ["Ga", 0.6667, 0.8333, 0.3888], ["Ga", 0.5, 0.0, 0.3888], ["Ga", 0.6667, 0.3333, 0.3888], ["Ga", 0.8333, 0.6667, 0.3888], ["Ga", 0.8333, 0.1667, 0.3888], ["N", 0.1667, 0.6667, 0.3747], ["N", 0.3333, 1.0, 0.3747], ["N", 0.1667, 0.1667, 0.3747], ["N", 0.3333, 0.5, 0.3747], ["N", 0.5, 0.8333, 0.3747], ["N", 0.5, 0.3333, 0.3747], ["N", 0.6667, 0.6667, 0.3747], ["N", 0.8333, 1.0, 0.3747], ["N", 0.6667, 0.1667, 0.3747], ["N", 0.8333, 0.5, 0.3747], ["N", 0.0, 0.8333, 0.3747], ["N", 1.0, 0.3333, 0.3747], ["H", 0.3333, 1.0, 0.3523], ["H", 0.1667, 0.1667, 0.3523], ["H", 0.3333, 0.5, 0.3523], ["H", 0.5, 0.8333, 0.3523], ["H", 0.6667, 0.6667, 0.3523], ["H", 0.6667, 0.1667, 0.3523], ["H", 0.8333, 0.5, 0.3523], ["H", 0.0, 0.8333, 0.3523], ["H", 1.0, 0.3333, 0.3523], ["Ga", 0.9976, 0.4968, 0.0], ["Ga", 0.1667, 0.8423, 0.9985], ["Ga", 0.99, 0.0011, 0.9982], ["Ga", 0.1699, 0.3414, 0.9994], ["Ga", 0.3309, 0.671, 0.0016], ["Ga", 0.3335, 0.1696, 0.0012], ["Ga", 0.5026, 0.5026, 0.9996], ["Ga", 0.6651, 0.8369, 0.0008], ["Ga", 0.497, 0.9983, 0.0022], ["Ga", 0.667, 0.3386, 0.9984], ["Ga", 0.8383, 0.6693, 0.9992], ["Ga", 0.8333, 0.1698, 0.0039], ["N", 0.1606, 0.6704, 0.0129], ["N", 0.3306, 0.002, 0.0153], ["N", 0.1625, 0.1687, 0.0119], ["N", 0.3365, 0.5044, 0.014], ["N", 0.4983, 0.833, 0.016], ["N", 0.5019, 0.3364, 0.0144], ["N", 0.6711, 0.6703, 0.0127], ["N", 0.8304, 0.0008, 0.0158], ["N", 0.6638, 0.1711, 0.0136], ["N", 0.8328, 0.5011, 0.0137], ["N", 0.9995, 0.8388, 0.0134], ["N", 0.0039, 0.3376, 0.0155], ["Ga", 0.1654, 0.6676, 0.0565], ["Ga", 0.3323, 0.9997, 0.0575], ["Ga", 0.1653, 0.1666, 0.0562], ["Ga", 0.334, 0.5003, 0.0569], ["Ga", 0.5001, 0.8331, 0.0579], ["Ga", 0.5009, 0.3339, 0.057], ["Ga", 0.6676, 0.6672, 0.0564], ["Ga", 0.8333, 0.9993, 0.0578], ["Ga", 0.6657, 0.1678, 0.0571], ["Ga", 0.833, 0.5, 0.0568], ["Ga", 0.0002, 0.8343, 0.0565], ["Ga", 0.0015, 0.3346, 0.0577], ["N", 0.0, 0.5, 0.0712], ["N", 0.1667, 0.8333, 0.0712], ["N", 0.0, 0.0, 0.0712], ["N", 0.1667, 0.3333, 0.0712], ["N", 0.3333, 0.6667, 0.0712], ["N", 0.3333, 0.1667, 0.0712], ["N", 0.5, 0.5, 0.0712], ["N", 0.6667, 0.8333, 0.0712], ["N", 0.5, 0.0, 0.0712], ["N", 0.6667, 0.3333, 0.0712], ["N", 0.8333, 0.6667, 0.0712], ["N", 0.8333, 0.1667, 0.0712], ["Ga", 0.0, 0.5, 0.1143], ["Ga", 0.1667, 0.8333, 0.1143], ["Ga", 0.0, 0.0, 0.1143], ["Ga", 0.1667, 0.3333, 0.1143], ["Ga", 0.3333, 0.6667, 0.1143], ["Ga", 0.3333, 0.1667, 0.1143], ["Ga", 0.5, 0.5, 0.1143], ["Ga", 0.6667, 0.8333, 0.1143], ["Ga", 0.5, 0.0, 0.1143], ["Ga", 0.6667, 0.3333, 0.1143], ["Ga", 0.8333, 0.6667, 0.1143], ["Ga", 0.8333, 0.1667, 0.1143], ["N", 0.1667, 0.6667, 0.1284], ["N", 0.3333, 1.0, 0.1284], ["N", 0.1667, 0.1667, 0.1284], ["N", 0.3333, 0.5, 0.1284], ["N", 0.5, 0.8333, 0.1284], ["N", 0.5, 0.3333, 0.1284], ["N", 0.6667, 0.6667, 0.1284], ["N", 0.8333, 1.0, 0.1284], ["N", 0.6667, 0.1667, 0.1284], ["N", 0.8333, 0.5, 0.1284], ["N", 0.0, 0.8333, 0.1284], ["N", 1.0, 0.3333, 0.1284], ["Ga", 0.1667, 0.6667, 0.1714], ["Ga", 0.3333, 1.0, 0.1714], ["Ga", 0.1667, 0.1667, 0.1714], ["Ga", 0.3333, 0.5, 0.1714], ["Ga", 0.5, 0.8333, 0.1714], ["Ga", 0.5, 0.3333, 0.1714], ["Ga", 0.6667, 0.6667, 0.1714], ["Ga", 0.8333, 1.0, 0.1714], ["Ga", 0.6667, 0.1667, 0.1714], ["Ga", 0.8333, 0.5, 0.1714], ["Ga", 0.0, 0.8333, 0.1714], ["Ga", 1.0, 0.3333, 0.1714], ["N", 0.0, 0.5, 0.1855], ["N", 0.1667, 0.8333, 0.1855], ["N", 0.0, 0.0, 0.1855], ["N", 0.1667, 0.3333, 0.1855], ["N", 0.3333, 0.6667, 0.1855], ["N", 0.3333, 0.1667, 0.1855], ["N", 0.5, 0.5, 0.1855], ["N", 0.6667, 0.8333, 0.1855], ["N", 0.5, 0.0, 0.1855], ["N", 0.6667, 0.3333, 0.1855], ["N", 0.8333, 0.6667, 0.1855], ["N", 0.8333, 0.1667, 0.1855], ["Ga", 0.0, 0.5, 0.2286], ["Ga", 0.1667, 0.8333, 0.2286], ["Ga", 0.0, 0.0, 0.2286], ["Ga", 0.1667, 0.3333, 0.2286], ["Ga", 0.3333, 0.6667, 0.2286], ["Ga", 0.3333, 0.1667, 0.2286], ["Ga", 0.5, 0.5, 0.2286], ["Ga", 0.6667, 0.8333, 0.2286], ["Ga", 0.5, 0.0, 0.2286], ["Ga", 0.6667, 0.3333, 0.2286], ["Ga", 0.8333, 0.6667, 0.2286], ["Ga", 0.8333, 0.1667, 0.2286], ["N", 0.1667, 0.6667, 0.2427], ["N", 0.3333, 1.0, 0.2427], ["N", 0.1667, 0.1667, 0.2427], ["N", 0.3333, 0.5, 0.2427], ["N", 0.5, 0.8333, 0.2427], ["N", 0.5, 0.3333, 0.2427], ["N", 0.6667, 0.6667, 0.2427], ["N", 0.8333, 1.0, 0.2427], ["N", 0.6667, 0.1667, 0.2427], ["N", 0.8333, 0.5, 0.2427], ["N", 0.0, 0.8333, 0.2427], ["N", 1.0, 0.3333, 0.2427], ["H", 0.3333, 1.0, 0.2651], ["H", 0.1667, 0.1667, 0.2651], ["H", 0.3333, 0.5, 0.2651], ["H", 0.5, 0.8333, 0.2651], ["H", 0.6667, 0.6667, 0.2651], ["H", 0.6667, 0.1667, 0.2651], ["H", 0.8333, 0.5, 0.2651], ["H", 0.0, 0.8333, 0.2651], ["H", 1.0, 0.3333, 0.2651], ["O", 0.7274, 0.7917, 0.7535], ["O", 0.3262, 0.365, 0.8435], ["N", 0.4899, 0.8848, 0.8095], ["Al", 0.4742, 0.689, 0.8779], ["Al", 0.2852, 0.0089, 0.6809], ["O", 0.1681, 0.3788, 0.959], ["Be", 0.7479, 0.4892, 0.8493], ["O", 0.7731, 0.0747, 0.8258], ["O", 0.943, 0.035, 0.7696], ["Al", 0.6107, 0.286, 0.7315], ["O", 0.3088, 0.8774, 0.7011], ["O", 0.7916, 0.1194, 0.6576], ["O", 0.1943, 0.4564, 0.7701], ["O", 0.602, 0.1371, 0.7137], ["O", 0.196, 0.8101, 0.8134], ["O", 0.8158, 0.0083, 0.7104], ["O", 0.9658, 0.2887, 0.8651], ["Al", 0.206, 0.5092, 0.6714], ["Al", 0.5465, 0.5729, 0.9257], ["Be", 0.1094, 0.9185, 0.7258], ["Al", 0.4597, 0.3764, 0.8717], ["Al", 0.2579, 0.4117, 0.7362], ["O", 0.6356, 0.9829, 0.9195], ["O", 0.1401, 0.7591, 0.8742], ["O", 0.1132, 0.9803, 0.8442], ["O", 0.8585, 0.6464, 0.7538], ["Al", 0.8141, 0.9813, 0.6734], ["O", 0.7104, 0.6853, 0.9121], ["Be", 0.2785, 0.7982, 0.8875], ["Al", 0.5037, 0.3091, 0.94], ["Al", 0.3988, 0.1107, 0.7778], ["Al", 0.9929, 0.8493, 0.9428], ["O", 0.5118, 0.847, 0.7187], ["Be", 0.8634, 0.5092, 0.7536], ["N", 0.4585, 0.5484, 0.7425], ["Al", 0.1223, 0.1439, 0.7819], ["Al", 0.462, 0.5087, 0.8258], ["Be", 0.3141, 0.5995, 0.7765], ["Be", 0.3086, 0.2079, 0.7295], ["Be", 0.5183, 0.4741, 0.7176], ["Be", 0.3315, 0.8218, 0.7963], ["O", 0.6408, 0.4325, 0.7095], ["Be", 0.1295, 0.9258, 0.8147], ["Al", 0.5347, 0.045, 0.9037], ["Be", 0.9399, 0.4759, 0.8161], ["Al", 0.9711, 0.82, 0.6707], ["O", 0.9983, 0.8469, 0.905], ["Al", 0.7563, 0.4581, 0.6787], ["O", 0.5095, 0.0054, 0.6609], ["O", 0.7881, 0.4551, 0.8201], ["O", 0.3258, 0.6804, 0.9615], ["O", 0.893, 0.671, 0.9586], ["Al", 0.3484, 0.0105, 0.9438], ["O", 0.1142, 0.4571, 0.9115], ["O", 0.3031, 0.7266, 0.7679], ["Al", 0.016, 0.4573, 0.88], ["Al", 0.7334, 0.7161, 0.874], ["O", 0.7235, 0.371, 0.7614], ["O", 0.1407, 0.8357, 0.749], ["O", 0.1671, 0.8959, 0.9579], ["Al", 0.9839, 0.3898, 0.7121], ["Be", 0.0082, 0.9691, 0.869], ["O", 0.9662, 0.8368, 0.7092], ["O", 0.9995, 0.5673, 0.7871], ["O", 0.3423, 0.1704, 0.6586], ["O", 0.9411, 0.3383, 0.8033], ["O", 0.8558, 0.1708, 0.9647], ["O", 0.4437, 0.6177, 0.7981], ["O", 0.9359, 0.961, 0.9581], ["Al", 0.947, 0.2217, 0.8277], ["Al", 0.3643, 0.3406, 0.6693], ["O", 0.4465, 0.2316, 0.7484], ["O", 0.0392, 0.5445, 0.8455], ["O", 0.5466, 0.4598, 0.7972], ["O", 0.5209, 0.4998, 0.6571], ["O", 0.4557, 0.9583, 0.9635], ["Al", 0.5075, 0.1876, 0.8464], ["O", 0.4917, 0.157, 0.9208], ["O", 0.2133, 0.2413, 0.7509], ["O", 0.9579, 0.9681, 0.6576], ["Al", 0.2963, 0.8348, 0.7397], ["N", 0.5451, 0.1776, 0.8063], ["O", 0.6555, 0.3065, 0.6556], ["O", 0.3627, 0.8923, 0.9135], ["N", 0.8193, 0.6415, 0.6615], ["O", 0.0864, 0.1898, 0.8172], ["Be", 0.993, 0.1928, 0.8869], ["O", 0.1462, 0.8775, 0.6578], ["Al", 0.4284, 0.8385, 0.6824], ["O", 0.8318, 0.6368, 0.8624], ["O", 0.5272, 0.0561, 0.865], ["Be", 0.5028, 0.539, 0.7749], ["Al", 0.8495, 0.0886, 0.7447], ["Al", 0.0193, 0.4232, 0.7689], ["Al", 0.6822, 0.1781, 0.677], ["Al", 0.9955, 0.3133, 0.9424], ["O", 0.3518, 0.7451, 0.8656], ["O", 0.5094, 0.4811, 0.96], ["O", 0.082, 0.1338, 0.8773], ["O", 0.2289, 0.3627, 0.6545], ["O", 0.3733, 0.3437, 0.707], ["O", 0.231, 0.0681, 0.7919], ["O", 0.682, 0.3772, 0.956], ["O", 0.9829, 0.5092, 0.7369], ["Al", 0.2002, 0.1708, 0.8472], ["Al", 0.7951, 0.0204, 0.9407], ["O", 0.6863, 0.0475, 0.7622], ["N", 0.1664, 0.4443, 0.7075], ["O", 0.8471, 0.8925, 0.8622], ["Be", 0.5533, 0.7812, 0.8052], ["N", 0.5461, 0.5849, 0.8608], ["Be", 0.1387, 0.7069, 0.8418], ["Al", 0.492, 0.8972, 0.8485], ["Be", 0.6621, 0.6581, 0.6691], ["O", 0.9757, 0.8352, 0.7966], ["O", 0.0499, 0.4902, 0.6562], ["O", 0.3659, 0.1713, 0.9616], ["O", 0.6106, 0.3631, 0.8601], ["O", 0.8253, 0.3492, 0.693], ["Al", 0.5719, 0.7307, 0.7298], ["Al", 0.9709, 0.6965, 0.8871], ["Al", 0.488, 0.8275, 0.9416], ["O", 0.9618, 0.4498, 0.9596], ["O", 0.6092, 0.8534, 0.8633], ["Al", 0.8383, 0.8647, 0.7859], ["O", 0.6609, 0.6738, 0.7042], ["O", 0.9254, 0.167, 0.9171], ["O", 0.6826, 0.8143, 0.6578], ["O", 0.3614, 0.1841, 0.862], ["Al", 0.6491, 0.3696, 0.796], ["O", 0.4257, 0.9879, 0.7574], ["Al", 0.8091, 0.7288, 0.7282], ["Al", 0.0208, 0.7279, 0.7765], ["Be", 0.7473, 0.921, 0.8419], ["O", 0.6514, 0.8618, 0.9613], ["Al", 0.6383, 0.0624, 0.7995], ["O", 0.7059, 0.8235, 0.8114], ["Al", 0.8542, 0.5056, 0.9422], ["Be", 0.5653, 0.012, 0.7381], ["N", 0.3527, 0.6817, 0.6606], ["O", 0.4749, 0.3969, 0.9101], ["Al", 0.2635, 0.5386, 0.9358], ["N", 0.4351, 0.6506, 0.9171], ["O", 0.9421, 0.2693, 0.7432], ["O", 0.9176, 0.5269, 0.9045], ["O", 0.2245, 0.0571, 0.7124]]}, "definitions": "The barrier for holes is the channel's valence edge less the insulator's, and that for electrons is the insulator's conduction edge less the channel's. By our own rule, the glass's valence edge passes over one filled level for every 20 anions, which in oxides usually puts it 0.2 to 0.7 eV under the highest, and with nitrogen can put it further. Its conduction edge passes over up to as many empty levels that are spread over fewer than ten atoms.", "run_times": ["r²SCAN and HSE06 on the channel's crystal (4 atoms): 11 s on 16 vCPUs (Intel Xeon).", "melt, quench and vibrations of the glass with PET-MAD, 6 runs (137 atoms): 1,790 to 4,891 s each on 4 vCPUs (AMD EPYC, Intel Xeon).", "r²SCAN relaxation of the glass in the DFT code, 6 runs (137 atoms): 186 to 353 s each on 16 vCPUs (Intel Xeon).", "levels of the glass in the DFT code, once with HSE06 and twice with dielectric-dependent PBE0, 6 runs (137 atoms): 240 to 416 s each on 16 vCPUs (Intel Xeon).", "melt and quench of the insulator on the channel with PET-MAD, 10 runs (314 atoms): 966 to 2,227 s each on 16 vCPUs (AMD EPYC, Intel Xeon).", "r²SCAN relaxation of the stack in the DFT code, 10 runs (404 atoms): 318 to 654 s each on 16 vCPUs (Intel Xeon)."]}